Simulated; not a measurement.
{"formula": "La5Ag2", "space_group": "C2/c", "property": "electric field gradients and quadrupole couplings", "method": {"name": "r²SCAN", "program": "dft", "known_error": "In our tests on 74 crystals, 83 quadrupole couplings of various elements lay typically 10% from the measured ones, and within 25% four times in five, though small ones can be far off."}, "notes": ["The gradients are for atoms at rest. Vzz is the tensor's principal value of largest size. A coupling is the size of eQVzz/h, for the isotope's tabulated quadrupole moment Q (Stone, IAEA, INDC(NDS)-0833, 2021). A site's number counts its element's sites in the structure's order."], "caution": "Some of these results are doubtful; see the notes after them.", "values": {"sites": {"La1": {"Vzz_1e21_V_per_m2": -7.55, "asymmetry": 0.54, "Vzz_axis": "at 33° to its shortest bond (to Ag)", "isotope": "139La", "quadrupole_coupling_size_MHz": 37.6, "highest_NQR_line_MHz": 7.81}, "La2": {"Vzz_1e21_V_per_m2": -5.32, "asymmetry": 0.61, "Vzz_axis": "at 35° to its shortest bond (to Ag)", "isotope": "139La", "quadrupole_coupling_size_MHz": 26.5, "highest_NQR_line_MHz": 5.45}, "La3": {"Vzz_1e21_V_per_m2": -11.0, "asymmetry": 0.41, "Vzz_axis": "towards a neighbouring Ag", "isotope": "139La", "quadrupole_coupling_size_MHz": 54.7, "highest_NQR_line_MHz": 11.5}, "Ag": {"Vzz_1e21_V_per_m2": -4.29, "asymmetry": 0.51}}}, "structure": {"cell": {"a": 17.916, "b": 7.207, "c": 7.204, "beta": 94.39}, "sites": [["La", "4e", 0, 0.0419, 0.25], ["La", "8f", 0.0887, 0.378, 0.976], ["La", "8f", 0.2258, 0.0575, 0.2946], ["Ag", "8f", 0.1125, 0.2125, 0.5565]], "relaxed_in": "r²SCAN", "starting_structure": "a calculated one from the Alexandria database"}, "ground_state": {"method": "r²SCAN", "program": "dft", "energy_above_hull_meV_per_atom": 42, "magnetic_order": "none"}, "notes_on_the_results": {"notes": ["At Ag, a coarser mesh of k-points may change the gradient by up to a quarter, or by 0.04 × 10²¹ V/m² where it is small."]}, "run_times": {"this_property": ["r²SCAN single point with electric field gradients, 2 runs (14 atoms): 26 s (192 k-points) and 62 s (480 k-points) on 16 vCPUs (Intel Xeon)."]}}